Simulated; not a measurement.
{"formula": "Sr2IrO5", "space_group": "Pnma", "property": "magnetic ordering temperature, exchange couplings and magnons", "method": {"name": "r²SCAN linear response, with a classical Monte Carlo", "program": "The DFT code and UppASD 6.0.2", "known_error": "On insulators it came within a fifth of the measured ordering temperature for 10 of 16 in our first test, but within a quarter for only 3 of 11 in a second, where it gave 0.5 to 5 times the measured one."}, "notes": ["These values belong to the calculated collinear order, which may well not be the real one, and another order would have others.", "The spins are turned slightly, with all the electrons free to relax, and the energy is mapped on E = −Σ J e·e over pairs of unit vectors, so a positive J favours parallel spins.", "The response is on a k-mesh of 90 points, with 332 empty bands and a smearing of 0.05 eV.", "The model leaves out anisotropy, which can hold a collinear order against a small gain.", "The Curie–Weiss temperature is much rougher than an ordering temperature, and can have the wrong sign where couplings compete.", "A coupling's neighbours are the number of such pairs that an atom of its first site has, on average.", "With the same couplings, quantum spins S would have mean-field and Curie–Weiss temperatures (S + 1)/S times as large as these classical ones.", "An element's sites are numbered as they come in the structure.", "The values leave out spin–orbit coupling.", "The remaining notes are on the crystal's structure and ground state.", "With spin–orbit coupling a gap in r²SCAN is usually too narrow, so it needn't be nearer the real one than the gap without.", "The magnetic orders were compared without spin–orbit coupling, which is strong on Ir, and can change which is lowest.", "r²SCAN can choose the wrong magnetic order, or give one to a crystal that really has none."], "caution": "Some of these results are doubtful; see the notes after them.", "values": {"neel_temperature_K": null, "mean_field_temperature_K": null, "curie_weiss_temperature_K": -249, "model_keeps_the_order": false, "magnon_bandwidth_meV": null, "mean_spins_with_what_they_induce_μB": {"Ir": 2.78}, "chief_couplings": [{"pair": "Ir–Ir", "distance_Å": 4.0, "neighbours": 2, "spins": "opposed", "J_meV": -15.8}, {"pair": "Ir–Ir", "distance_Å": 5.49, "neighbours": 2, "spins": "parallel", "J_meV": -9.2}, {"pair": "Ir–Ir", "distance_Å": 5.49, "neighbours": 2, "spins": "parallel", "J_meV": 1.7}, {"pair": "Ir–Ir", "distance_Å": 5.52, "neighbours": 2, "spins": "opposed", "J_meV": -6.6}, {"pair": "Ir–Ir", "distance_Å": 6.24, "neighbours": 4, "spins": "opposed", "J_meV": -0.8}]}, "structure": {"cell": {"a": 7.161, "b": 5.487, "c": 11.016}, "sites": [["Sr", "4c", 0.0199, 0.25, 0.2136], ["Sr", "4c", 0.3316, 0.25, 0.9184], ["Ir", "4c", 0.3205, 0.25, 0.5614], ["O", "4a", 0, 0, 0], ["O", "4c", 0.2139, 0.25, 0.3971], ["O", "4c", 0.4581, 0.25, 0.7069], ["O", "8d", 0.1623, 0.0014, 0.6127]], "relaxed_in": "r²SCAN", "starting_structure": "a calculated one from the Alexandria database"}, "ground_state": {"method": "r²SCAN", "program": "dft", "energy_above_hull_meV_per_atom": 2, "magnetic_order": "antiferromagnetic"}, "notes_on_the_results": {"notes": ["In this calculation it is an insulator. The moments on O2 (0.16 μB), O3 (0.24 μB) and O4 (0.26 μB) count as induced, and not as spins.", "All of one atom's couplings add up to: Ir +32.1 meV. In such a sum each counts as positive where it favours this order. The model fades them out between 7 and 14 Å, and each sum is of the faded ones, though the chief couplings are given whole. In the model, parallel spins lie 48 meV per spin above this order, with the structure held.", "Cooled in UppASD, the model ends in a spiral or canted state, 2.4 meV per spin below this order. That gain is 13.0% of the cooled state's energy. In that state the Ir–Ir pairs at 4.00 Å that are opposed in this order have a mean cosine of −0.65, and the Ir–Ir pairs at 5.49 Å that are parallel in this order have a mean cosine of +0.43.", "In a classical Monte Carlo (UppASD) the cooled state orders at 67 K, against 142 K in mean field. Since that state isn't the collinear order that was calculated, neither of its temperatures is given as a value. Couplings from small turns may not hold so far from the calculated order, so they suggest only that turning some spins would lower it.", "The remaining notes are on the crystal's structure and ground state.", "The ground state's band edges weren't searched for again with spin–orbit coupling, so its gap with that may be too wide.", "Without a U, the gap in r²SCAN of a compound with moments on an open d shell can be several times too narrow."]}, "run_times": {"this_property": ["r²SCAN single point (32 atoms, 36 k-points, spin-polarised, light settings): 15 s on 16 vCPUs (AMD EPYC).", "r²SCAN single point with exchange couplings (32 atoms, 90 k-points, spin-polarised): 14 min on 16 vCPUs (AMD EPYC).", "UppASD, classical Heisenberg Monte Carlo temperature scan with the model's ground state (4 spins and 216 couplings per cell, supercells of some thousands of spins): 28 s on 16 vCPUs (Intel Xeon).", "Together these used 3.9 vCPU-hours."]}}